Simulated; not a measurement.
{"formula": "KAsSe2", "space_group": "Cc", "property": "formation and cohesive energy", "units": {"formation energy": "eV per atom", "cohesive energy": "eV per atom"}, "notes": ["The measured volume is a single paper's, mostly at room temperature, and other papers' can differ from it by 1 or 2%.", "These energies are for 0 K, without zero-point motion, and without spin–orbit coupling unless their method names it.", "The starting structure is a calculated one from the Materials Project, with 16 atoms in the primitive cell.", "It is sometimes given in P1, a subgroup of this structure's Cc.", "A method without structure_from relaxed the crystal itself. Its time sums all of its runs on this crystal, with any search of magnetic orders. A method with structure_from starts from that ground state, whose runs its time leaves out, and so does one with relaxed_again_from, which then relaxes the crystal by its own method. Runs on elements and free atoms, which many crystals share, are mostly left out too. Machines differ, so like runs' times can differ severalfold. K-points are counted before symmetry."], "calculated": {"the local density approximation": [{"method": "LDA", "program": "our DFT code", "notes": ["Its PAW files were made for PBE, and in tests two programs' LDA formation energies typically differed by 0.01 eV per atom, and by 0.02 in oxides."], "values": {"formation energy": -0.576}, "volume_above_measured_percent": -9.4, "vCPU_hours": 0.29, "longest_run": "Our DFT code, LDA relaxation (16 atoms, 24 k-points, 10 steps): 51 s on 4 vCPUs (Intel Xeon)"}], "GGAs": [{"method": "AM05", "program": "VASP 6.6.1", "values": {"formation energy": -0.601}, "volume_above_measured_percent": 8.8}, {"method": "BLYP", "program": "our DFT code", "values": {"formation energy": -0.665}, "volume_above_measured_percent": 23.0, "vCPU_hours": 0.34, "longest_run": "Our DFT code, BLYP relaxation (16 atoms, 24 k-points, 10 steps): 65 s on 4 vCPUs (Intel Xeon)"}, {"method": "PBE", "program": "VASP 6.6.1", "values": {"formation energy": -0.628}, "volume_above_measured_percent": 11.3}, {"method": "PBE", "program": "our DFT code", "values": {"formation energy": -0.628}, "volume_above_measured_percent": 11.3, "vCPU_hours": 0.3, "longest_run": "Our DFT code, PBE relaxation (16 atoms, 24 k-points, 9 steps): 51 s on 4 vCPUs (Intel Xeon)"}, {"method": "PBEsol", "program": "our DFT code", "values": {"formation energy": -0.577}, "volume_above_measured_percent": -0.4, "vCPU_hours": 0.31, "longest_run": "Our DFT code, PBEsol relaxation (16 atoms, 24 k-points, 10 steps): 56 s on 4 vCPUs (Intel Xeon)"}, {"method": "PBEsol", "program": "VASP 6.6.1", "values": {"formation energy": -0.577}, "volume_above_measured_percent": -0.5}, {"method": "revPBE", "program": "our DFT code", "values": {"formation energy": -0.611}, "volume_above_measured_percent": 23.0, "vCPU_hours": 0.37, "longest_run": "Our DFT code, revPBE relaxation (16 atoms, 24 k-points, 11 steps): 63 s on 4 vCPUs (Intel Xeon)"}, {"method": "RPBE", "program": "our DFT code", "values": {"formation energy": -0.608}, "volume_above_measured_percent": 25.0, "vCPU_hours": 0.36, "longest_run": "Our DFT code, RPBE relaxation (16 atoms, 24 k-points, 11 steps): 74 s on 4 vCPUs (Intel Xeon)"}], "GGAs with dispersion forces": [{"method": "BEEF-vdW", "program": "VASP 6.6.1", "values": {"formation energy": -0.654}, "volume_above_measured_percent": 11.6}, {"method": "optB86b-vdW", "program": "VASP 6.6.1", "values": {"formation energy": -0.619}, "volume_above_measured_percent": -1.5}, {"method": "optB88-vdW", "program": "VASP 6.6.1", "values": {"formation energy": -0.649}, "volume_above_measured_percent": 0.0}, {"method": "PBE+D3", "program": "our DFT code", "values": {"formation energy": -0.597}, "volume_above_measured_percent": -3.0, "vCPU_hours": 0.29, "longest_run": "Our DFT code, PBE+D3 relaxation (16 atoms, 24 k-points, 9 steps): 51 s on 4 vCPUs (Intel Xeon)"}, {"method": "rev-vdW-DF2", "program": "VASP 6.6.1", "values": {"formation energy": -0.609}, "volume_above_measured_percent": -0.8}, {"method": "revPBE+D3", "program": "our DFT code", "values": {"formation energy": -0.577}, "volume_above_measured_percent": -5.4, "vCPU_hours": 0.3, "longest_run": "Our DFT code, revPBE+D3 relaxation (16 atoms, 24 k-points, 10 steps): 56 s on 4 vCPUs (Intel Xeon)"}, {"method": "rVV10", "program": "VASP 6.6.1", "values": {"formation energy": -0.608}, "volume_above_measured_percent": 0.4}, {"method": "vdW-DF-cx", "program": "VASP 6.6.1", "values": {"formation energy": -0.594}, "volume_above_measured_percent": -1.5}, {"method": "vdW-DF2", "program": "VASP 6.6.1", "values": {"formation energy": -0.675}, "volume_above_measured_percent": 10.7}, {"method": "vdW-DF3-opt2", "program": "VASP 6.6.1", "values": {"formation energy": -0.603}, "volume_above_measured_percent": -2.5}], "meta-GGAs": [{"method": "LAK", "program": "VASP 6.6.1", "values": {"formation energy": -0.721}, "volume_above_measured_percent": 4.7}, {"method": "MS2", "program": "VASP 6.6.1", "values": {"formation energy": -0.672}, "volume_above_measured_percent": 4.4}, {"method": "revTPSS", "program": "VASP 6.6.1", "notes": ["In our tests this functional took one or more elements, which it isn't run on, to energies that seem too low by over 0.1 eV per atom. A compound could do the same."], "values": {"formation energy": -0.654}, "volume_above_measured_percent": 6.7}, {"method": "r²SCAN", "program": "our DFT code", "values": {"formation energy": -0.726, "cohesive energy": 2.92}, "volume_above_measured_percent": 4.0, "vCPU_hours": 0.41, "longest_run": "Our DFT code, r²SCAN single point with band energies (16 atoms, 24 k-points, bands at 37 k-points): 29 s on 16 vCPUs (Intel Xeon)", "notes_on_the_results": {"notes": ["Its formation energy is from bcc K (space group Im-3m), black As (space group Cmce, not its usual form) and trigonal Se (space group P3_121)."]}}, {"method": "r²SCAN", "program": "VASP 6.6.1", "values": {"formation energy": -0.728, "cohesive energy": 2.92}, "volume_above_measured_percent": 3.8, "notes_on_the_results": {"notes": ["Its formation energy is from bcc K (space group Im-3m), black As (space group Cmce, not its usual form) and trigonal Se (space group P3_121)."]}}, {"method": "r²SCAN", "program": "ABINIT 10.8.3", "values": {"formation energy": -0.726}, "volume_above_measured_percent": 4.0, "notes_on_the_results": {"notes": ["Its formation energy is from bcc K (space group Im-3m), black As (space group Cmce, not its usual form) and trigonal Se (space group P3_121)."]}}, {"method": "r²SCAN+D3", "program": "our DFT code", "values": {"formation energy": -0.725}, "volume_above_measured_percent": -1.8, "vCPU_hours": 0.76, "longest_run": "Our DFT code, r²SCAN+D3 single point with band energies (16 atoms, 24 k-points, bands at 58 k-points): 1.8 min on 16 vCPUs (Intel Xeon)"}, {"method": "r²SCAN+D4", "program": "our DFT code", "values": {"formation energy": -0.706}, "volume_above_measured_percent": 0.3, "vCPU_hours": 0.94, "longest_run": "Our DFT code, r²SCAN+D4 single point with band energies (16 atoms, 24 k-points, bands at 58 k-points): 1.7 min on 16 vCPUs (Intel Xeon)"}, {"method": "r²SCAN+rVV10", "program": "our DFT code", "values": {"formation energy": -0.713, "cohesive energy": 3.06}, "volume_above_measured_percent": -1.7, "vCPU_hours": 0.43, "longest_run": "Our DFT code, r²SCAN+rVV10 single point with band energies (16 atoms, 24 k-points, bands at 10 k-points): 23 s on 16 vCPUs (AMD EPYC)"}, {"method": "SCAN", "program": "VASP 6.6.1", "values": {"formation energy": -0.715}, "volume_above_measured_percent": 2.1}], "hybrid functionals": [{"method": "B3LYP", "program": "our DFT code", "values": {"formation energy": -0.721}, "volume_above_measured_percent": 17.6, "vCPU_hours": 2.4, "longest_run": "Our DFT code, B3LYP relaxation (16 atoms, 12 k-points, 10 steps): 3.3 min on 16 vCPUs (Intel Xeon)"}, {"method": "HSE06", "program": "our DFT code", "values": {"formation energy": -0.682}, "volume_above_measured_percent": 9.0, "vCPU_hours": 1.5, "longest_run": "Our DFT code, HSE06 relaxation (16 atoms, 12 k-points, 8 steps): 3.4 min on 16 vCPUs (AMD EPYC)"}, {"method": "HSE06", "program": "VASP 6.6.1", "values": {"formation energy": -0.686}, "volume_above_measured_percent": 8.9}, {"method": "HSE06+D3", "program": "our DFT code", "values": {"formation energy": -0.684}, "volume_above_measured_percent": -7.4, "vCPU_hours": 1.3, "longest_run": "Our DFT code, HSE06 single point with band energies (16 atoms, 30 k-points, bands at 5 k-points): 95 s on 16 vCPUs (Intel Xeon)"}, {"method": "HSEsol", "program": "our DFT code", "values": {"formation energy": -0.673}, "volume_above_measured_percent": 0.9, "vCPU_hours": 7.1, "longest_run": "Our DFT code, HSEsol relaxation (16 atoms, 12 k-points, 9 steps): 21 min on 16 vCPUs (Intel Xeon)"}, {"method": "PBE0", "program": "our DFT code", "values": {"formation energy": -0.69}, "volume_above_measured_percent": 8.7, "vCPU_hours": 1.0, "longest_run": "Our DFT code, PBE0 relaxation (16 atoms, 12 k-points, 8 steps): 85 s on 16 vCPUs (AMD EPYC)"}, {"method": "r²SCAN0", "program": "our DFT code", "values": {"formation energy": -0.752}, "volume_above_measured_percent": 3.8, "vCPU_hours": 1.7, "longest_run": "Our DFT code, r²SCAN0 relaxation (16 atoms, 12 k-points, 9 steps): 2.5 min on 16 vCPUs (Intel Xeon)"}, {"method": "r²SCANh", "program": "our DFT code", "values": {"formation energy": -0.737}, "volume_above_measured_percent": 4.0, "vCPU_hours": 1.4, "longest_run": "Our DFT code, r²SCANh relaxation (16 atoms, 12 k-points, 8 steps): 1.8 min on 16 vCPUs (Intel Xeon)"}]}, "without_a_value": [{"methods": ["r²SCAN-L in VASP"], "why": "It gave no result. The electrons did not reach self-consistency."}, {"methods": ["OFR2 in VASP"], "why": "Our set-up doesn't run it."}]}